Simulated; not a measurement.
{"formula": "PbSe", "space_group": "Fm-3m", "property": "Seebeck coefficient against doping and temperature", "of": {"carriers": "electrons"}, "method": {"name": "Boltzmann equation at a constant relaxation time, on HSE06's bands with spin–orbit coupling, as our own script fitted them to its levels and r²SCAN's", "program": "The DFT code and BoltzTraP2 26.3.1", "known_error": "In our tests on five undoped semimetals at 300 K, it had the wrong sign in two, and missed the measured coefficients by 8 to 79 μV/K, while it gave another, Fe₂VAl, a false gap of about 1 eV. In later tests with the DFT code on ScAs and WSi₂, whose bands overlap by over 1 eV, it had the right signs, and missed their small coefficients by up to 7 μV/K. In our tests on 16 doped crystals with gaps under 1 eV in r²SCAN, it missed 66 measured coefficients by 20 μV/K in the median, and nine in ten by under 70."}, "notes": ["BoltzTraP2 interpolated the bands from 132 k-points that symmetry leaves distinct, and misses further points near the edges by about 1 meV.", "The undoped values hang on the gap, and the coefficient above all on the assumption that electrons and holes have the same relaxation time. At 300 K they hold only for a perfect crystal, since a real one's defects can outnumber so few carriers.", "Each mass is that of one parabolic band with as many electrons and the same conductivity or Seebeck coefficient. Those are of the electrons alone, and count the undoped crystal's own among them.", "While one sign of carrier conducts, the coefficient depends on how the relaxation time changes with energy, and not on its length. The second set of values has scattering in proportion to the density of states, which in doped crystals missed measurements by more, nearly always falling short, and sometimes had the wrong sign.", "Doping only moves the Fermi level in the static crystal's bands, which is crude at 10²¹ per cm³. Phonon drag and polarons are left out, and whether the crystal can be so doped or so heated isn't calculated.", "The remaining notes are on the crystal's structure and ground state.", "Without spin–orbit coupling, the gap in r²SCAN+rVV10 of a compound of Pb, Bi or Po can be far wider than the real one, as it is in PbTe and Bi₂Te₃.", "With spin–orbit coupling a gap in r²SCAN+rVV10 is usually too narrow, so it needn't be nearer the real one than the gap without."], "caution": "Some of these results are doubtful; see the notes after them.", "structure": {"cell": {"a": 6.14}, "sites": [["Pb", "4a", 0, 0, 0], ["Se", "4b", 0.5, 0.5, 0.5]], "relaxed_in": "r²SCAN+rVV10", "starting_structure": "a calculated one from the Materials Project"}, "values": {"net_doping_per_cm3": [1e+18, 1e+19, 1e+20, 1e+21], "seebeck_coefficient_microvolt_per_K": {"300 K": [-244, -110, -46, null], "600 K": [-88, -187, -93, null], "900 K": [-24, -145, -137, null]}, "seebeck_coefficient_with_scattering_by_density_of_states_microvolt_per_K": {"300 K": [-163, -39, -6, null], "600 K": [-61, -90, -18, null], "900 K": [-34, -73, -37, null]}, "conductivity_over_relaxation_time_1e18_per_ohm_m_s": {"300 K": [0.4, 3.0, 18, null], "600 K": [0.86, 2.6, 17, null], "900 K": [2.5, 3.2, 16, null]}, "undoped_seebeck_coefficient_microvolt_per_K": {"300 K": -6, "600 K": -8, "900 K": -5}, "undoped_seebeck_coefficient_with_scattering_by_density_of_states_microvolt_per_K": {"300 K": -18, "600 K": -20, "900 K": -27}, "undoped_conductivity_over_relaxation_time_1e18_per_ohm_m_s": {"300 K": 0.078, "600 K": 0.81, "900 K": 2.5}, "undoped_carriers_of_each_sign_per_cm3": {"300 K": 9.6e+16, "600 K": 1.5e+18, "900 K": 6.2e+18}, "fermi_level_above_the_conduction_band_bottom_eV": {"300 K": [0.0, 0.09, 0.28, null], "600 K": [-0.05, 0.05, 0.26, null], "900 K": [-0.05, 0.0, 0.23, null]}, "conductivity_mass_in_electron_masses": {"300 K": [0.072, 0.094, 0.16, null], "600 K": [0.1, 0.11, 0.17, null], "900 K": [0.13, 0.14, 0.18, null]}, "seebeck_mass_in_electron_masses": {"300 K": [0.15, 0.19, 0.34, null], "600 K": [0.2, 0.23, 0.36, null], "900 K": [0.27, 0.28, 0.39, null]}, "highest_power_factor_over_relaxation_time_1e10_W_per_m_K2_s": {"300 K": 5.0, "600 K": 20, "900 K": 43}, "doping_at_that_power_factor_per_cm3": {"300 K": 4e+20, "600 K": 4e+20, "900 K": 5e+20}, "seebeck_coefficient_at_that_power_factor_microvolt_per_K": {"300 K": -31, "600 K": -60, "900 K": -86}, "with_a_coefficient_of_at_least_100_microvolt_per_K": {"highest_power_factor_over_relaxation_time_1e10_W_per_m_K2_s": {"300 K": 3.6, "600 K": 14, "900 K": 39}, "doping_at_that_power_factor_per_cm3": {"300 K": 1e+19, "600 K": 8e+19, "900 K": 3e+20}, "seebeck_coefficient_at_that_power_factor_microvolt_per_K": {"300 K": -100, "600 K": -100, "900 K": -100}}, "gap_of_these_bands_eV": 0.14}, "ground_state": {"method": "r²SCAN+rVV10", "program": "dft", "energy_above_hull_meV_per_atom": 0, "magnetic_order": "none"}, "notes_on_the_results": {"notes": ["The bands are r²SCAN's, corrected by a fit to HSE06's own levels at 58 k-points. Near the edges the fit misses a point that is left out of it by about 3 meV, on average.", "The bands have a gap of 0.14 eV, against a gap of 0.05 eV in r²SCAN with spin–orbit coupling. A narrow gap or an overlap can change much with the method, and these results with it.", "Within 0.3 eV of their bottom, the conduction bands have minima at L (4 valleys). Valleys with a barrier of under 15 meV between them count as one.", "The undoped crystal's own electrons and holes change the coefficient by 10 μV/K or more up to 10¹⁹ per cm³ at 600 K and up to 10¹⁹ at 900 K, and the second set's often at heavier doping and lower temperature too. Those values hang on the gap, and on giving electrons and holes the same relaxation time.", "A null Seebeck coefficient at one doping is where the Fermi level would lie over 0.5 eV beyond the gap, which wasn't calculated.", "The highest power factor is sought among the dopings of 10¹⁷ to 10²¹ per cm³ that give the coefficient the carriers' own sign, and leave the Fermi level within 0.5 eV of the gap. At 300, 600 and 900 K it is still rising at one of those limits. At 300, 600 and 900 K its coefficient is under 100 μV/K in size, so the carriers' own conduction of heat would leave a poor thermoelectric.", "The remaining notes are on the crystal's structure and ground state.", "The crystal's relaxation began in space group Pnma with 8 atoms in the primitive cell, and ended within 0.03 Å of the higher symmetry of space group Fm-3m.", "An estimate puts this formula's other structure higher. It rests on a stored DFT result in the DFT code's r²SCAN+rVV10."]}, "run_times": {"this_property": ["r²SCAN single point, 2 runs (2 atoms): 3 s (6×6×6 k-mesh) and 4 s (9×9×9 k-mesh) on 4 vCPUs (AMD EPYC).", "r²SCAN single point with band energies, 2 runs (2 atoms, 7×7×7 k-mesh): 3 s (bands at 73 k-points) and 3 s (bands at 3 k-points) on 4 vCPUs (AMD EPYC).", "r²SCAN+SOC single point with band energies, 5 runs (2 atoms, 7×7×7 k-mesh): from 4 s (bands at 10 k-points) to 10 s (bands at 35 k-points) on 4 vCPUs (AMD EPYC), summing to 33 s.", "Gaussian-process model of a hybrid's correction to the bands, 3 runs: 1 s each on 4 vCPUs (Intel Xeon), summing to 3 s.", "HSE06+SOC single point with band energies, 2 runs (2 atoms, 5×5×5 k-mesh, light settings): 25 s (bands at 20 k-points) and 27 s (bands at 28 k-points) on 16 vCPUs (AMD EPYC).", "BoltzTraP2, band interpolation and Boltzmann transport (2 atoms, 2 bands, 132 irreducible k-points): 12 s on 4 vCPUs (Intel Xeon).", "BoltzTraP2, band interpolation and search for valleys (2 atoms, 2 bands, 132 irreducible k-points): 15 s on 4 vCPUs (Intel Xeon).", "Together these used 19 vCPU-minutes."]}}